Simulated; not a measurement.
{"formula": "HfCoNiSn", "space_group": "F-43m", "property": "orbital make-up of the electronic states", "method": {"name": "r²SCAN, with Löwdin's projections of the states", "program": "our DFT code", "known_error": "In our tests on 61 crystals, our DFT code and VASP agreed within 0.05 eV on a centre and 1 point on a share nine times in ten, but another choice of orbitals often changes a share by 10 to 60% of itself, and typically moves a centre by 0.1 eV, or by 0.3 for an early metal's d and 0.7 for a metal's p."}, "notes": ["Our DFT code projects the states on free atoms' orbitals, made orthogonal by Löwdin's method, and our own script averages over energy, so counts and shares are approximate.", "A shell's centre is the mean energy of the middle 80% of its filled states, over all its element's atoms, and its marks are the means around their 10% and 90% points. Its count includes its share of the bonds, so a formally empty shell has one too.", "Energies are from the Fermi level, and states are counted down to −12 eV, or −17 for Hf 5d, Sn 5s and Sn 5p. A shell may have gaps between its marks, so its centre is a mean and needn't be a level. Weight in a distant band can pull a mark far out, and the centre too.", "Densities of states are of both spins, and are converged to about 5%, except beside narrow peaks and in dips. Those at the Fermi level are averaged over about 0.1 eV, so beside a steep edge they take in its tail.", "The rest of the states lies in shells that aren't named, such as most elements' outer s, or in no orbital, as between the atoms. Most metals' empty p shells aren't projected on, so their neighbours' counts and shares take in part of that weight.", "These states are calculated without spin–orbit coupling, which would split Hf 5d and Sn 5p.", "The remaining notes are on the crystal's structure and ground state.", "r²SCAN puts the magnetic metals Cr, Fe and Co too low in energy beside many of their compounds, so one that has been made can seem unstable, most of all where that element is among its competing phases.", "r²SCAN can give a metal moments that are too large, or that the real one lacks, and can choose the wrong order."], "caution": "The crystal's structure or ground state is in some doubt; see the notes after the results.", "structure": {"cell": {"a": 6.244}, "sites": [["Hf", "4a", 0, 0, 0], ["Co", "4c", 0.25, 0.25, 0.25], ["Ni", "4d", 0.75, 0.75, 0.75], ["Sn", "4b", 0.5, 0.5, 0.5]], "relaxed_in": "r²SCAN", "starting_structure": "a calculated one from the Open Quantum Materials Database"}, "values": {"filled_shells": {"Hf 5d": {"electrons_per_atom": 3.3, "centre_eV": -3.2, "lower_mark_eV": -6.8, "upper_mark_eV": -0.9}, "Co 3d": {"electrons_per_atom": 7.9, "centre_eV": -2.59, "lower_mark_eV": -4.2, "upper_mark_eV": -1.3}, "Ni 3d": {"electrons_per_atom": 8.9, "centre_eV": -2.43, "lower_mark_eV": -3.8, "upper_mark_eV": -1.2}, "Sn 5s": {"electrons_per_atom": 1.3, "centre_eV": -9.22, "lower_mark_eV": -10.5, "upper_mark_eV": -5.4}, "Sn 5p": {"electrons_per_atom": 3.1, "centre_eV": -4.41, "lower_mark_eV": -6.5, "upper_mark_eV": -1.7}}, "states_at_the_fermi_level_per_eV_per_atom": 0.4, "mean_states_per_eV_per_atom_in_ranges_from_the_fermi_level": {"−1.5 to 0 eV": 0.53, "−0.3 to 0 eV": 0.39, "0 to 0.3 eV": 0.7, "0 to 1.5 eV": 0.48}, "shares_at_the_fermi_level_percent": {"Co 3d": 31, "Ni 3d": 31, "Hf 5d": 22, "Sn 5p": 8, "Sn 5s": 1, "the rest": 7}, "states_at_the_fermi_level_per_eV_per_atom_of_its_element": {"Hf 5d": 0.36, "Co 3d": 0.5, "Ni 3d": 0.49, "Sn 5s": 0.013, "Sn 5p": 0.12}}, "ground_state": {"method": "r²SCAN", "program": "our DFT code", "energy_above_hull_meV_per_atom": 131, "magnetic_order": "antiferromagnetic"}, "notes_on_the_results": {"notes": ["Within 1.5 eV of the Fermi level the density of states, per eV and atom and averaged over about 0.1 eV, is highest (0.98) at −1.05 eV. It stays above half of that from −1.38 to −0.83 eV. Within 1.5 eV of the Fermi level it is lowest (0.23) at −0.60 eV.", "The remaining notes are on the crystal's structure and ground state.", "In its magnetic order, a distortion strains the crystal by up to 0.3% and shifts atoms by up to 0.02 Å, which is averaged out in the structure that is given."]}, "run_times": {"this_property": ["Our DFT code, r²SCAN single point with density of states (8 atoms, 10×10×10 k-mesh, 17×17×17 k-mesh for the density of states, spin-polarised): 82 s on 16 vCPUs (AMD EPYC)."]}}